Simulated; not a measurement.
{"material": "amorphous Ge₀.₇Al₀.₃O₁.₈₅ on 4H-SiC", "family": "amorphous insulators on GaN and silicon carbide", "design": {"channel": "4H-SiC", "host": "Ge", "guest": "Al", "share": 0.3, "nitrogen": 0}, "what": "one cell of amorphous Ge₀.₇Al₀.₃O₁.₈₅", "formula": "Al12Ge28O74", "method": "Quenched from the melt with the learned potential PET-MAD, which also gave the vibrations, and relaxed with its cell in r²SCAN (our DFT code). The gap with vibrations is from one snapshot, so its difference from the gap at rest is noisy. A gap is at Γ. It passes over one filled level for every 20 anions, and up to as many empty ones that are spread over fewer than ten atoms. The optical permittivity is from r²SCAN in VASP.", "check_against_measurements": {"summary": "Barriers for holes were compared with 18 photoemission values from three groups, mostly of simple oxides on GaN. A change of insulator within one group's values was 0.63 eV off, against 1.03 eV for predicting no change, but among the metal oxides alone it was hardly better than predicting no change. Barriers for electrons failed the same check (1.6 eV off, no better than no change), and oxynitrides, the interface's own dipole and the other properties are unchecked.", "properties": {"barrier for holes": {"bar": "missed, with an error in a change of 0.63 eV, where 0.5 was allowed and predicting no change gives 1.03", "least_change_taken_as_resolved": "0.65 eV"}}, "failed": {"barrier for electrons": "an error in a change of 1.63 eV, against a bar of 0.50 and 1.60 for predicting no change"}}, "known_limit": "Against 12 measured cases on GaN and SiC, ten of this method's conduction edges were within about 0.8 eV, as often high as low. MgO's was about 3 eV too low, and that of an oxide of Al and Ti 1.5 eV too high. So a change in the barrier for electrons between insulators was no better than predicting none.", "caveats": ["By our own rule, a cell is partly crystallised if its cations' strongest Bragg peak is over half a perfect crystal's. Glassy ones have 0.15 to 0.4 of it, and some lie between.", "The hybrid's gaps of these glasses can miss those of real films by about 2 eV either way. Silica's is 9.9 eV against a measured 8.9 (Afanas'ev and Stesmans, 2000), and MgO's barriers on GaN are 2.3 eV for holes and 0.1 for electrons, against a measured 1.2 and 2.8 (Supardan and colleagues, 2019)."], "quench_ps": 13.8, "partly_crystallised": false, "density_g_cm3": 3.197, "optical_permittivity_zz": 2.439, "gap_ev": {"r2scan": 3.964, "hse06": 5.152, "dielectric_dependent_pbe0": 7.62, "dielectric_dependent_pbe0_with_vibrations": 7.225}, "cations": {"Al": {"anions_around": 4.25, "median_bond_angstrom": 1.794}, "Ge": {"anions_around": 4.071, "median_bond_angstrom": 1.75}}, "largest_force_left_ev_angstrom": 0.062, "structure_from_learned_potential": {"lattice_angstrom": [[12.248, 0.0, 0.0], [0.0, 12.248, 0.0], [0.0, 0.0, 12.248]], "sites_fractional": [["O", 0.5591, 0.7717, 0.8806], ["O", 0.5128, 0.2603, 0.2596], ["O", 0.7243, 0.7925, 0.073], ["O", 0.5632, 0.0223, 0.7168], ["Ge", 0.4365, 0.038, 0.7756], ["Ge", 0.8725, 0.6596, 0.3713], ["Al", 0.6294, 0.7096, 0.7593], ["Ge", 0.09, 0.527, 0.4425], ["O", 0.8793, 0.4637, 0.6325], ["O", 0.3691, 0.2926, 0.6392], ["O", 0.3793, 0.8698, 0.0636], ["Ge", 0.1221, 0.0614, 0.3551], ["O", 0.5025, 0.5486, 0.0277], ["O", 0.3068, 0.5049, 0.5738], ["O", 0.9041, 0.6745, 0.7205], ["Ge", 0.8498, 0.3266, 0.6537], ["Al", 0.4569, 0.1921, 0.3975], ["O", 0.6857, 0.5957, 0.6722], ["O", 0.7329, 0.6969, 0.864], ["Al", 0.9842, 0.0285, 0.143], ["O", 0.5701, 0.2204, 0.4781], ["Ge", 0.8274, 0.5961, 0.629], ["O", 0.5983, 0.3948, 0.8706], ["Ge", 0.8166, 0.1235, 0.811], ["O", 0.3229, 0.1442, 0.0542], ["O", 0.0975, 0.0757, 0.0591], ["Ge", 0.1787, 0.6333, 0.2288], ["O", 0.3956, 0.4967, 0.8258], ["O", 0.494, 0.655, 0.7066], ["O", 0.849, 0.2625, 0.7817], ["O", 0.9528, 0.3878, 0.0957], ["O", 0.2634, 0.2486, 0.846], ["O", 0.1193, 0.7638, 0.2194], ["Ge", 0.2978, 0.1791, 0.6001], ["O", 0.3323, 0.158, 0.464], ["O", 0.0914, 0.5772, 0.5764], ["O", 0.6955, 0.1487, 0.8953], ["O", 0.7453, 0.9244, 0.8606], ["O", 0.9171, 0.1511, 0.0928], ["Ge", 0.4814, 0.4494, 0.9314], ["Ge", 0.8262, 0.69, 0.0782], ["Ge", 0.3897, 0.7903, 0.1804], ["O", 0.3613, 0.719, 0.9071], ["Ge", 0.3733, 0.634, 0.7959], ["O", 0.0494, 0.2646, 0.9047], ["O", 0.3673, 0.4593, 0.1951], ["O", 0.5532, 0.503, 0.2661], ["O", 0.3426, 0.8656, 0.2898], ["Ge", 0.1565, 0.3455, 0.8596], ["O", 0.1934, 0.5899, 0.3647], ["Ge", 0.643, 0.5524, 0.372], ["Ge", 0.1972, 0.5291, 0.661], ["Ge", 0.6274, 0.3395, 0.5219], ["O", 0.9222, 0.7152, 0.9702], ["O", 0.1611, 0.4393, 0.9692], ["O", 0.8195, 0.6607, 0.5061], ["O", 0.7875, 0.3318, 0.0003], ["Ge", 0.6229, 0.2066, 0.1735], ["Al", 0.4501, 0.5775, 0.1561], ["O", 0.9254, 0.0715, 0.8818], ["Ge", 0.3623, 0.2225, 0.9458], ["Ge", 0.674, 0.8367, 0.9485], ["O", 0.9387, 0.2595, 0.5658], ["Al", 0.8561, 0.4588, 0.002], ["O", 0.243, 0.6396, 0.7386], ["O", 0.6915, 0.4275, 0.4286], ["O", 0.5822, 0.2407, 0.0367], ["Ge", 0.9832, 0.8098, 0.2306], ["O", 0.9663, 0.5495, 0.3755], ["O", 0.9332, 0.7919, 0.366], ["O", 0.5289, 0.4345, 0.5834], ["Ge", 0.4366, 0.8418, 0.9345], ["Al", 0.3908, 0.397, 0.5498], ["O", 0.7808, 0.0497, 0.6929], ["O", 0.621, 0.071, 0.1356], ["Al", 0.5873, 0.0865, 0.9922], ["O", 0.7474, 0.6215, 0.3074], ["O", 0.1508, 0.2843, 0.1486], ["O", 0.4019, 0.3482, 0.9935], ["O", 0.891, 0.5082, 0.8752], ["Ge", 0.0702, 0.264, 0.5138], ["Al", 0.8526, 0.2751, 0.1182], ["Ge", 0.6861, 0.9475, 0.7285], ["Al", 0.203, 0.1536, 0.1247], ["Al", 0.5592, 0.5761, 0.5999], ["Ge", 0.3296, 0.0002, 0.3348], ["O", 0.4666, 0.1325, 0.8887], ["O", 0.1084, 0.5282, 0.1651], ["O", 0.1431, 0.4178, 0.7367], ["O", 0.6637, 0.8209, 0.6743], ["Al", 0.0066, 0.1477, 0.967], ["O", 0.5034, 0.7088, 0.1904], ["O", 0.5644, 0.9422, 0.9723], ["Ge", 0.1016, 0.4049, 0.0956], ["O", 0.9382, 0.8959, 0.1268], ["O", 0.7461, 0.2644, 0.2123], ["O", 0.7803, 0.5574, 0.0677], ["O", 0.9076, 0.6883, 0.1954], ["O", 0.5641, 0.6213, 0.4666], ["Al", 0.6699, 0.2909, 0.9321], ["O", 0.0604, 0.1788, 0.3991], ["O", 0.2302, 0.0876, 0.2532], ["O", 0.0224, 0.9986, 0.2786], ["O", 0.3344, 0.0713, 0.685], ["Ge", 0.4548, 0.3947, 0.2801], ["O", 0.3777, 0.9248, 0.8353], ["O", 0.2148, 0.9783, 0.4256], ["Ge", 0.8701, 0.6476, 0.8562], ["O", 0.3082, 0.6632, 0.1704], ["O", 0.1172, 0.3863, 0.4576], ["O", 0.4544, 0.0621, 0.331], ["O", 0.7132, 0.3021, 0.6254], ["O", 0.4094, 0.3535, 0.4092], ["O", 0.1555, 0.2001, 0.6085]]}, "structure_after_r2scan": {"lattice_angstrom": [[12.059, 0.238, 0.316], [0.238, 12.139, 0.28], [0.316, 0.28, 12.583]], "sites_fractional": [["O", 0.5504, 0.779, 0.8763], ["O", 0.5077, 0.2534, 0.2714], ["O", 0.7205, 0.7913, 0.0636], ["O", 0.5757, 0.0308, 0.7211], ["Ge", 0.4447, 0.0528, 0.7775], ["Ge", 0.8692, 0.6499, 0.3821], ["Al", 0.6235, 0.7139, 0.7565], ["Ge", 0.0955, 0.5258, 0.4514], ["O", 0.8727, 0.4577, 0.632], ["O", 0.353, 0.3053, 0.6398], ["O", 0.3645, 0.8662, 0.0589], ["Ge", 0.1263, 0.0734, 0.3538], ["O", 0.5076, 0.5492, 0.0187], ["O", 0.3144, 0.5284, 0.5829], ["O", 0.9001, 0.6706, 0.7131], ["Ge", 0.8409, 0.32, 0.6573], ["Al", 0.4631, 0.1756, 0.4037], ["O", 0.678, 0.5967, 0.6736], ["O", 0.7235, 0.6902, 0.8589], ["Al", 0.9931, 0.0327, 0.1496], ["O", 0.5648, 0.2162, 0.485], ["Ge", 0.8229, 0.5939, 0.6319], ["O", 0.6025, 0.3927, 0.8668], ["Ge", 0.8228, 0.1149, 0.8186], ["O", 0.3361, 0.1443, 0.0523], ["O", 0.1076, 0.0748, 0.058], ["Ge", 0.1838, 0.6179, 0.228], ["O", 0.3993, 0.5085, 0.8245], ["O", 0.4872, 0.6698, 0.7024], ["O", 0.8335, 0.2613, 0.7876], ["O", 0.9467, 0.3864, 0.0976], ["O", 0.2607, 0.2529, 0.8531], ["O", 0.1204, 0.7498, 0.2153], ["Ge", 0.2992, 0.187, 0.5999], ["O", 0.3303, 0.1732, 0.4648], ["O", 0.0911, 0.5883, 0.5747], ["O", 0.7006, 0.1406, 0.9064], ["O", 0.7487, 0.9174, 0.8575], ["O", 0.9183, 0.1483, 0.0892], ["Ge", 0.4837, 0.4546, 0.9265], ["Ge", 0.8259, 0.6867, 0.0643], ["Ge", 0.3895, 0.7847, 0.1723], ["O", 0.3451, 0.7318, 0.8969], ["Ge", 0.3635, 0.6457, 0.7919], ["O", 0.0413, 0.2702, 0.9055], ["O", 0.3805, 0.4524, 0.1913], ["O", 0.5582, 0.5036, 0.2678], ["O", 0.3462, 0.8583, 0.2821], ["Ge", 0.1498, 0.3532, 0.8621], ["O", 0.1997, 0.5768, 0.362], ["Ge", 0.6407, 0.5461, 0.3732], ["Ge", 0.1938, 0.5431, 0.6637], ["Ge", 0.6225, 0.3329, 0.5253], ["O", 0.918, 0.7149, 0.9508], ["O", 0.1503, 0.4432, 0.9687], ["O", 0.8162, 0.6646, 0.5117], ["O", 0.7869, 0.3293, 0.0013], ["Ge", 0.6129, 0.1996, 0.1716], ["Al", 0.4603, 0.5723, 0.1485], ["O", 0.938, 0.0693, 0.8833], ["Ge", 0.3647, 0.2311, 0.944], ["Ge", 0.665, 0.8353, 0.9441], ["O", 0.9372, 0.2515, 0.5746], ["Al", 0.855, 0.4548, 0.9977], ["O", 0.2308, 0.6501, 0.742], ["O", 0.6898, 0.4166, 0.4267], ["O", 0.5794, 0.2415, 0.0377], ["Ge", 0.9794, 0.7899, 0.2158], ["O", 0.9706, 0.5416, 0.3866], ["O", 0.9241, 0.7788, 0.3484], ["O", 0.5288, 0.4349, 0.5904], ["Ge", 0.4228, 0.8463, 0.9301], ["Al", 0.3892, 0.4107, 0.5534], ["O", 0.7984, 0.0498, 0.6999], ["O", 0.6048, 0.0644, 0.1376], ["Al", 0.5828, 0.0853, 0.9962], ["O", 0.7539, 0.6124, 0.3134], ["O", 0.1492, 0.2772, 0.1447], ["O", 0.3947, 0.3575, 0.9873], ["O", 0.8946, 0.5039, 0.8718], ["Ge", 0.0732, 0.2603, 0.525], ["Al", 0.8483, 0.2714, 0.1176], ["Ge", 0.6983, 0.9489, 0.7284], ["Al", 0.2103, 0.148, 0.1208], ["Al", 0.5537, 0.5793, 0.6029], ["Ge", 0.3336, 0.99, 0.3304], ["O", 0.4744, 0.1458, 0.8824], ["O", 0.1137, 0.5154, 0.1717], ["O", 0.1402, 0.4297, 0.7413], ["O", 0.6723, 0.826, 0.6748], ["Al", 0.0119, 0.1448, 0.9666], ["O", 0.5104, 0.7057, 0.1723], ["O", 0.5589, 0.9442, 0.9732], ["Ge", 0.0969, 0.4017, 0.0962], ["O", 0.9485, 0.9022, 0.1344], ["O", 0.7358, 0.2526, 0.208], ["O", 0.7765, 0.5561, 0.0607], ["O", 0.9118, 0.6779, 0.1703], ["O", 0.5645, 0.6191, 0.4685], ["Al", 0.6763, 0.2875, 0.9309], ["O", 0.0741, 0.1939, 0.405], ["O", 0.2415, 0.0879, 0.2501], ["O", 0.0224, 0.0286, 0.2821], ["O", 0.3538, 0.0791, 0.6781], ["Ge", 0.458, 0.3963, 0.2894], ["O", 0.3721, 0.948, 0.8432], ["O", 0.2158, 0.9802, 0.4225], ["Ge", 0.8653, 0.6441, 0.8482], ["O", 0.3153, 0.655, 0.1699], ["O", 0.1287, 0.3874, 0.4857], ["O", 0.459, 0.0446, 0.3481], ["O", 0.7087, 0.2898, 0.624], ["O", 0.4131, 0.3791, 0.4192], ["O", 0.1536, 0.1894, 0.6183]]}, "run_times": ["r²SCAN and HSE06 on the channel's crystal in our DFT code (8 atoms): 8 s on 16 vCPUs (Intel Xeon).", "melt, quench and vibrations of the glass with PET-MAD, 6 runs (114 atoms): 1,152 to 2,386 s each on 4 vCPUs (AMD EPYC, Intel Xeon).", "r²SCAN relaxation of the glass in our DFT code, 6 runs (114 atoms): 178 to 1,010 s each on 16 vCPUs (Intel Xeon).", "levels of the glass in our DFT code, once with HSE06 and twice with dielectric-dependent PBE0, 6 runs (114 atoms): 486 to 1,150 s each on 16 vCPUs (AMD EPYC, Intel Xeon).", "melt and quench of the insulator on the channel with PET-MAD, 10 runs (294 atoms): 722 to 1,691 s each on 16 vCPUs (AMD EPYC, Intel Xeon).", "r²SCAN relaxation of the stack in our DFT code, 10 runs (390 atoms): 276 to 544 s each on 16 vCPUs (Intel Xeon)."]}